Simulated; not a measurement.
{"formula": "LaSnSbO6", "space_group": "P312", "property": "piezoelectric response", "method": {"name": "r²SCAN, from the Berry phases and stresses of strained cells, the Born charges and the vibrations at Γ, at 0 K", "program": "dft", "known_error": "In our tests of r²SCAN on three crystals like wurtzite, d₃₃ was 2 to 20% from the measured one, and a soft crystal's coefficients, or those whose electrons' and atoms' parts largely cancel, can be much further off."}, "notes": ["The coefficients are the independent ones of one domain, in Voigt's notation, with x along a and y in the plane of a and b. e is for a held strain, and d for a free crystal. Both change sign in the inverted crystal.", "The values leave out spin–orbit coupling.", "The remaining notes are on the crystal's structure and ground state.", "The gap in r²SCAN is typically 20 to 30% too narrow, by our tests."], "values": {"largest_longitudinal_e_C_per_m2": 0.12, "largest_longitudinal_d_pC_per_N": 0.9, "largest_shear_d_pC_per_N": 1.8, "size_of_hydrostatic_d_pC_per_N": 0.0, "largest_longitudinal_g_mV_m_per_N": 7.4, "largest_thickness_coupling_k2_percent": 0.0, "largest_shear_thickness_coupling_k2_percent": 0.2, "largest_clamped_film_e31f_C_per_m2": 0.19, "largest_harvesting_figure_GPa": 0.3, "e_C_per_m2": {"e14": 0.05, "e22": 0.12}, "d_pC_per_N": {"d14": 0.1, "d22": 0.9}, "elastic_constants_GPa": {"C11": 261, "C12": 130, "C13": 94.0, "C33": 162, "C44": 59.4, "C15": 21.3}}, "structure": {"cell": {"a": 5.343, "c": 5.206}, "sites": [["La", "1a", 0, 0, 0], ["Sn", "1d", "1/3", "2/3", 0.5], ["Sb", "1f", "2/3", "1/3", 0.5], ["O", "6l", 0.3731, 0.0105, 0.2858]], "relaxed_in": "r²SCAN", "starting_structure": "a calculated one, made by putting other elements into a structure from the Materials Project or the Crystallography Open Database and relaxing it with the learned potential PET-OMat"}, "ground_state": {"method": "r²SCAN", "program": "dft", "energy_above_hull_meV_per_atom": 0, "magnetic_order": "none"}, "notes_on_the_results": {"notes": ["The longitudinal e is largest in size along the lattice's [1 −1 0], at +0.12 C/m². Of that, +0.02 comes from the electrons with the atoms held, and +0.10 from the atoms' shifts, to which the vibration at 284 cm⁻¹ (72% O and 28% Sn, by kinetic energy) gives +0.27.", "A plate's most nearly longitudinal thickness vibration has a coupling k² of under 0.1%, however the plate is cut. A shear thickness vibration's k² is up to 0.2%, with the normal along a. Its motion is along (x, y, z) = (0.00, 1.00, 0.00), with an e of 0.12 C/m² in size and a stiffness at zero field of 65.6 GPa. The static permittivity along that normal is 14.1.", "In a film that its substrate holds in the plane, the transverse coefficient e₃₁,f, which is the charge on its faces for a stretch in the plane, is up to 0.19 C/m² in size, with the film's normal along the lattice's [1 −1 0]. With that normal, e₃₁,f is −0.19 C/m² for a stretch along (x, y, z) = (0.49, 0.84, −0.24), against −0.04 for one across that. Of the −0.19, −0.03 comes from the electrons with the atoms held, and −0.16 from the atoms' shifts, to which the vibration at 284 cm⁻¹ (72% O and 28% Sn, by kinetic energy) gives −0.40. The harvesting figure e₃₁,f²/ε is up to 0.30 GPa, with the normal along the lattice's [1 −1 0], where the film's relative permittivity is 14.1.", "In size, the largest longitudinal d is 0.9 pC/N, along the lattice's [1 −1 0]. The largest voltage coefficient g of a plate with electrodes on its faces, which is d over the free crystal's permittivity, both along its normal, is 7.4 mV m/N, along the lattice's [1 −1 0]. The largest shear coefficient of any cut is 1.8 pC/N in size, with the field along a, and the shear in a plane that contains the field. The crystal isn't polar, so an equal pressure on all sides gives no polarisation."]}, "run_times": {"this_property": ["r²SCAN DFPT Γ-point phonons, permittivity and Born charges with their ground state (9 atoms, 81 k-points, further k-points of its own for the field's response): 61 s on 4 vCPUs (Intel Xeon Platinum 8488C).", "r²SCAN single point with Berry-phase polarisation, 5 runs (9 atoms, 5×5×5 k-mesh): 13 to 18 s each on 4 vCPUs (AMD EPYC), summing to 82 s.", "Together these used 9.5 vCPU-minutes."]}}